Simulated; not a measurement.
{"formula": "FeNb4C2S4", "space_group": "P2/m", "property": "relaxed structure and formation energy", "method": {"name": "r²SCAN", "program": "dft", "known_error": "On magnetic metals in our tests, it missed measured formation enthalpies by 0.08 eV per atom and volumes by 2% on average. Its competing phases and elements may have used any of our builds. Put on one zero, their energies agreed within 0.13 meV per atom in nine of ten, but about one magnetic run in fifty ended in another state."}, "notes": ["A learned potential took the relaxation's first steps, and DFT finished it. No distortion of lower symmetry was looked for, except any that an order of spins or orbitals brings, so the crystal may be unstable against one.", "The hull is built from a list of measured and predicted phases of these elements, in the same method. Most of those were relaxed by a learned potential and then loosely by DFT, which in a few left the potential's cell as it was.", "In our tests the cohesive energies of 22 transition metals missed by 0.4 eV per atom on average, and a compound carries its elements' errors in proportion.", "The states at the Fermi level are averaged over about 0.1 eV.", "A label such as Nb1 counts that element's sites, in the structure's order.", "Our list of phases has no other structure of this formula, so none was compared.", "The relaxed crystal is itself among the listed phases, one from the Materials Project.", "r²SCAN can give a metal moments that are too large, or that the real one lacks, and can choose the wrong order.", "r²SCAN puts the magnetic metals Cr, Fe and Co too low in energy beside many of their compounds, so this crystal's energy above the hull may be too high."], "values": {"formation_energy_eV_per_atom": -0.95, "energy_above_hull_meV_per_atom": 18, "cohesive_energy_eV_per_atom": 6.17, "band_gap_eV": 0.0, "states_at_fermi_level_per_eV_per_atom": 0.28, "unenhanced_sommerfeld_coefficient_mJ_per_K2_per_mol_of_atoms": 0.67, "density_g_per_cm3": 5.84, "volume_Å3_per_atom": 14.97, "magnetic_order": "antiferromagnetic", "kind_of_order_is_decided_in_this_method": true, "net_moment_μB_per_formula_unit": 0.0, "dimensions_of_bonding": 3, "is_polar": false, "nearest_neighbours_Å": {"Nb–C": 2.21, "Fe–S": 2.41}, "neighbours": {"Fe": "6 S (2 at 2.41 and 4 at 2.45 Å) [FeS₆ octahedron, angles 85 to 95°]", "Nb1 and Nb2": "3 C at 2.21 to 2.25 Å, 3 S at 2.52 to 2.57 Å and 3 Nb at 2.93 to 3.01 Å [NbC₃S₃ octahedron, angles 80 to 97°]", "C1": "6 Nb (4 at 2.21 and 2 at 2.22 Å)", "C2": "6 Nb (4 at 2.24 and 2 at 2.25 Å)", "S1": "1 Fe at 2.41 Å and 3 Nb (2 at 2.52 and 1 at 2.53 Å)", "S2": "2 Fe at 2.45 Å and 3 Nb (1 at 2.56 and 2 at 2.57 Å)"}, "shortest_distances_of_other_pairs_Å": {"Fe–Nb": 3.18, "Fe–Fe": 3.32}, "lowest_mixture_of_other_formulas": [{"formula": "Nb2S3", "space_group": "P6_322", "share_of_atoms": 0.606, "formation_energy_eV_per_atom": -1.341, "structure_is_from": "our own calculations"}, {"formula": "Nb6C5", "space_group": "C2/m", "share_of_atoms": 0.222, "formation_energy_eV_per_atom": -0.699, "structure_is_from": "the Materials Project"}, {"formula": "Fe", "share_of_atoms": 0.091}, {"formula": "C", "share_of_atoms": 0.081}], "energy_above_that_mixture_meV_per_atom": 18}, "structure": {"cell": {"a": 5.755, "b": 3.317, "c": 8.817, "beta": 101.89}, "sites": [["Fe", "1a", 0, 0, 0], ["Nb", "2m", 0.1199, 0, 0.3688], ["Nb", "2n", 0.3715, 0.5, 0.6326], ["C", "1f", 0, 0.5, 0.5], ["C", "1g", 0.5, 0, 0.5], ["S", "2m", 0.271, 0, 0.8251], ["S", "2n", 0.2314, 0.5, 0.1729]], "relaxed_in": "r²SCAN", "before_relaxation": {"source": "a calculated one from the Materials Project", "space_group": "P2/m", "cell": {"a": 5.743, "b": 3.319, "c": 8.799, "beta": 102.18}, "sites": [["Fe", "1a", 0, 0, 0], ["Nb", "2m", 0.1192, 0, 0.3666], ["Nb", "2n", 0.3744, 0.5, 0.6349], ["C", "1f", 0, 0.5, 0.5], ["C", "1g", 0.5, 0, 0.5], ["S", "2m", 0.276, 0, 0.8303], ["S", "2n", 0.2272, 0.5, 0.1678]]}}, "notes_on_the_results": {"notes": ["Through its 6 S, Fe shares faces with 2 Nb, edges with 2 Fe, and corners with 12 Nb. Through its 3 C and 3 S, Nb1 shares a face with 1 Fe, edges with 9 Nb, and corners with 2 Fe and 3 Nb (Nb–C–Nb 180°). Through its 3 C and 3 S, Nb2 shares edges with 9 Nb, and corners with 4 Fe and 3 Nb (Nb–C–Nb 180°).", "The formation energy is relative to ferromagnetic bcc Fe, bcc Nb, graphite and orthorhombic S₈."]}, "run_times": {"relaxation_and_ground_state": ["The learned potential PET-OMat, first guess at the structure, which DFT may not use (11 atoms): 11 s on 4 vCPUs (Intel Xeon).", "r²SCAN single point, 2 runs (11 atoms): 14 s (294 k-points, light settings) and 15 s (60 k-points, spin-polarised) on 4 vCPUs (AMD EPYC).", "r²SCAN single point, 11 runs (spin-polarised): from 11 s (11 atoms, 288 k-points, light settings) to 28 s (11 atoms, 600 k-points) on 16 vCPUs (AMD EPYC), summing to 3.5 min.", "r²SCAN relaxation, 2 runs (spin-polarised): 24 s (11 atoms, 252 k-points, 6 steps) and 35 s (22 atoms, 140 k-points, 5 steps) on 16 vCPUs (AMD EPYC).", "r²SCAN single point, 5 runs (spin-polarised, light settings): from 21 s (11 atoms, 288 k-points) to 2.2 min (44 atoms, 72 k-points) on 16 vCPUs (AMD EPYC), summing to 4.5 min.", "r²SCAN relaxation (22 atoms, 140 k-points, spin-polarised, 6 steps): 1.9 min on 16 vCPUs (AMD EPYC).", "r²SCAN single point with band energies (22 atoms, 300 k-points, bands at 218 k-points, spin-polarised): 85 s on 16 vCPUs (AMD EPYC).", "Together these used 3.4 vCPU-hours."]}}